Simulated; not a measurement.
{"film": "amorphous In–Ga–Zn oxide (In:Ga:Zn = 2:3:1)", "defect": "one added H", "method": "Plane-wave PAW DFT in VASP 6.6.1, with the potentials In_d, Ga_d_GW, Zn, O and H, at 450 eV, in a periodic amorphous cell of about 72 metal atoms, made self-consistent at the one k-point (¼, ¼, ¼). Each run begins with a rough one in PBEsol, which in a charged cell gives a BRMIX warning, as it starts from neutral atoms. Every run is a single point at a structure that r²SCAN relaxed in our DFT code, in a cell that a learned potential had quenched. A defect's structure is a minimum from a search about one site. It needn't be the lowest there, nor its charge the stable one. The cell has one defect for about 100 O, and a uniform background cancels any charge. Its O are matched to the perfect film's by the least movement, which also names any vacant site, and a distance from the defect is from the nearest of that site and its H. The O K edge is the absorption of X-rays by one O's 1s electron, in the dipole approximation, as the mean of three polarisations. The cell is made self-consistent, without spin, with a whole 1s electron or half of one taken from that O and from the cell, in the meta-GGA r²SCAN or LAK. With that density held, the empty levels are found at four special k-points. A line's energy is its level, plus the cost in total energy of the whole hole in the same functional, plus one constant for each method, which puts crystalline ZnO's highest peak at 537.6 eV, the median of seven published spectra, which span 1.1 eV. Lines are Gaussians, 1 eV wide at half height, and there are no vibrations or excitations of a second electron. Everything is for 528 to 548 eV. The edge is where the cross-section first reaches 0.25 Mb, the mean energy is weighted by it, and a peak is a maximum that stands out by 3% of the highest. An initial-state shift is the depth of r²SCAN's 1s level with no hole, less the mean in the perfect cell. For that, the levels of the half of the atoms that lie furthest from the defect are aligned with the perfect cell's. The O is the hydroxyl's, or at a vacancy the one within 4 Å whose level the vacancy changes most, up or down. It's compared with the O at the same site of the perfect film. A film's spectrum would be the mean over all its O. The initial-state shifts aren't corrected for the charged defect's periodic images or background. In, Ga and Zn count as bonded to O within 2.65, 2.35 and 2.5 Å, and to H within 2.45, 2.2 and 2.25, and H to O within 1.3.", "film's_making": "The film is modelled by 8 cubic, periodic and stoichiometric cells of 174 atoms, with no surface and no hydrogen of their own. A learned potential cooled each from a melt, at 10 K/ps from 1,900 to 700 K, at no pressure. r²SCAN relaxed the cells to zero pressure, though a cube keeps a shear stress of about 1 GPa, and aged them: it put a vacancy (neutral, and +2) or a proton at each O, or a hydride beside each metal atom, relaxed, undid that and relaxed again, and kept any form that was over 0.04 eV lower with no O–O or metal–metal bond. A wider search can still find lower ones. A sputtered or ALD film isn't made so, and its structure may differ.", "known_errors": "At three sites in r²SCAN with a whole hole, a 3×3×3 mesh in place of the four k-points changed the cross-section by 1% on average, and moved the edge and peaks by at most 0.1 eV, though a faint peak can come or go. No larger cell was tried, and no second code has repeated a spectrum.", "lab_check": "Six measured peaks of crystalline β-Ga₂O₃, In₂O₃ and Mg(OH)₂ were compared with our nearest ones. On the scale that we had fixed beforehand, from the highest peaks of ZnO and MgO, r²SCAN's with a whole hole were 1.0 eV off on average, or 30% of the peaks' spacing, which misses our bar of 15%. That matched different peaks of MgO, so after seeing the spectra we set the scale here on ZnO alone. On it the miss is 0.5 eV (15%) with a whole hole in either functional, which is no fresh test. Half a hole does as well on the oxides, but gives no separate first peak in the hydroxide. The heights weren't checked, and we found no measured spectrum of a film like these or of a defect.", "series": "O K edges: added H atoms in amorphous In–Ga–Zn oxide (In:Ga:Zn = 2:3:1)", "cell": {"name": "cell 8, site 117", "atoms_with_no_defect": "In24 Ga36 Zn12 O102", "side_Å": 12.92, "film's_density_g/cm³": 5.81}, "charge": "+1", "hydrogen_is": "a hydroxyl", "atoms_within_4_Å_of_the_defect_or_described_below,_by_their_numbers_in_this_cell,_xyz_in_Å": "H 174: 0.00 0.00 0.00; O 116: -0.38 0.67 0.62; O 138: 0.26 -0.79 -1.45; O 115: 1.85 1.49 -0.48; Ga 30: -1.55 -0.64 -1.77; Ga 57: 0.46 2.36 0.68; Ga 40: 1.90 0.09 -1.71; In 6: -1.18 0.15 2.49; O 113: -0.99 -1.93 1.74; Zn 69: -2.13 1.88 -0.16; O 118: -2.01 1.11 -1.88; O 120: -2.37 -1.79 -0.52; O 72: -3.01 0.84 1.35; O 117: -0.58 2.39 2.51; O 162: -0.81 3.42 -0.18; Zn 60: 0.77 -2.61 -2.24; Ga 54: -1.29 -3.26 0.45; O 163: 0.62 -0.69 3.43; O 164: 2.80 -1.48 -1.95; O 91: 3.51 -0.78 1.13; Ga 43: 0.29 -2.68 2.85; In 7: 2.62 -0.55 2.93", "O": "atom 116", "is": "a hydroxyl's O", "neighbours_(and_how_many_O_each_metal_has)": "Ga at 1.89 Å (5 O), In at 2.10 Å (6 O), Zn at 2.27 Å (5 O); H at 0.990 Å", "from_the_defect_Å": 0.99, "in_the_perfect_film": "Ga at 1.88 Å (5 O), Ga at 1.89 Å (4 O), In at 2.09 Å (6 O), Zn at 2.27 Å (5 O)", "moved_from_there_Å": 0.18, "initial-state_shift_in_r²SCAN_eV": 0.7, "of_which_the_change_from_the_perfect_film_eV": 0.73, "absorption_in_the_perfect_film": {"cross-section_in_Mb_at_every_0.5_eV_from_528_eV": {"r²SCAN, whole hole": "0.00 0.00 0.00 0.00 0.00 0.00 0.02 0.04 0.11 0.25 0.45 0.65 0.82 0.99 1.01 0.86 0.68 0.63 0.68 0.70 0.76 0.88 0.97 0.91 0.79 0.70 0.63 0.60 0.59 0.51 0.41 0.40 0.42 0.38 0.37 0.37 0.33 0.30 0.29 0.28 0.28", "r²SCAN, half a hole": "0.00 0.00 0.00 0.00 0.00 0.02 0.04 0.09 0.17 0.28 0.41 0.55 0.73 0.87 0.92 0.81 0.70 0.72 0.75 0.80 0.89 1.03 1.12 1.08 0.97 0.89 0.85 0.87 0.78 0.61 0.53 0.55 0.52 0.51 0.51 0.45 0.39 0.37 0.35 0.33 0.33", "LAK, whole hole": "0.00 0.00 0.00 0.00 0.00 0.00 0.02 0.05 0.12 0.26 0.45 0.63 0.80 0.96 0.97 0.84 0.67 0.59 0.65 0.67 0.73 0.88 0.95 0.87 0.73 0.66 0.62 0.58 0.56 0.49 0.40 0.39 0.42 0.38 0.37 0.36 0.32 0.29 0.29 0.28 0.28"}, "peaks_in_eV_(and_Mb)": {"r²SCAN, whole hole": "534.8 (1.03), 539.0 (0.97), 543.9 (0.43)", "r²SCAN, half a hole": "534.9 (0.93), 539.1 (1.12)", "LAK, whole hole": "534.8 (0.99), 539.0 (0.95), 543.9 (0.42)"}, "edge_eV": {"r²SCAN, whole hole": 532.5, "r²SCAN, half a hole": 532.39, "LAK, whole hole": 532.47}, "mean_energy_eV": {"r²SCAN, whole hole": 538.97, "r²SCAN, half a hole": 539.38, "LAK, whole hole": 538.97}}, "absorption_with_the_defect": {"cross-section_in_Mb_at_every_0.5_eV_from_528_eV": {"r²SCAN, whole hole": "0.00 0.00 0.00 0.00 0.00 0.00 0.00 0.00 0.00 0.02 0.05 0.14 0.29 0.45 0.59 0.73 0.84 0.87 0.84 0.83 0.81 0.90 1.10 1.25 1.30 1.08 0.85 0.78 0.76 0.68 0.61 0.56 0.47 0.41 0.40 0.36 0.34 0.38 0.38 0.35 0.36", "r²SCAN, half a hole": "0.00 0.00 0.00 0.00 0.00 0.00 0.00 0.01 0.02 0.04 0.10 0.18 0.28 0.37 0.49 0.66 0.78 0.73 0.63 0.59 0.55 0.58 0.75 1.08 1.42 1.41 1.20 1.11 1.10 1.07 1.00 0.84 0.68 0.59 0.50 0.45 0.48 0.50 0.46 0.45 0.44", "LAK, whole hole": "0.00 0.00 0.00 0.00 0.00 0.00 0.00 0.00 0.00 0.01 0.05 0.13 0.26 0.42 0.56 0.71 0.85 0.92 0.86 0.79 0.78 0.90 1.09 1.19 1.24 1.05 0.80 0.73 0.74 0.69 0.60 0.55 0.47 0.41 0.40 0.37 0.34 0.37 0.38 0.36 0.35"}, "peaks_in_eV_(and_Mb)": {"r²SCAN, whole hole": "536.4 (0.87), 539.8 (1.31)", "r²SCAN, half a hole": "536.1 (0.78), 540.2 (1.46), 546.3 (0.50)", "LAK, whole hole": "536.5 (0.92), 539.9 (1.24)"}, "edge_eV": {"r²SCAN, whole hole": 533.88, "r²SCAN, half a hole": 533.86, "LAK, whole hole": 533.95}, "mean_energy_eV": {"r²SCAN, whole hole": 540.05, "r²SCAN, half a hole": 540.73, "LAK, whole hole": 540.07}}, "change_from_the_perfect_film_eV": {"edge": {"r²SCAN, whole hole": 1.38, "r²SCAN, half a hole": 1.47, "LAK, whole hole": 1.49}, "mean energy": {"r²SCAN, whole hole": 1.08, "r²SCAN, half a hole": 1.35, "LAK, whole hole": 1.1}}, "run_times": ["r²SCAN ground state, with core levels and field gradients, in VASP, 2 runs (174 to 175 atoms): 685 to 928 s each on 16 vCPUs (AMD EPYC, Intel Xeon).", "r²SCAN single point with a core hole, and its absorption at that density, in VASP, 2 runs (174 to 175 atoms): 1,961 to 3,074 s each on 16 vCPUs (AMD EPYC, Intel Xeon).", "r²SCAN single point with half a core hole, and its absorption at that density, in VASP, 2 runs (174 to 175 atoms): 2,135 to 2,193 s each on 16 vCPUs (Intel Xeon).", "LAK single point with a core hole, and its absorption at that density, in VASP, 2 runs (174 to 175 atoms): 2,017 to 3,658 s each on 16 vCPUs (AMD EPYC).", "LAK ground state, with core levels and field gradients, in VASP, 2 runs (174 to 175 atoms): 746 to 897 s each on 16 vCPUs (AMD EPYC, Intel Xeon)."]}